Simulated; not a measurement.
{"formula": "C2H3F2NO", "space_group": "P2_1/c", "property": "band gap under pressure", "method": {"name": "r²SCAN+rVV10, from cells of slightly less and more volume with the shape and atoms relaxed, at 0 K", "program": "dft", "known_error": "In our tests of r²SCAN on nine mostly stiff crystals without moments, the gap's dE/d ln V was on average 1.0 eV from the measured one and its dE/dP 7 meV per GPa, though a soft crystal's error per GPa can be many times that."}, "notes": ["Its molecules, chains or layers are only weakly bound to one another, so the modulus, and any slope per GPa, is rough.", "The remaining notes are on the crystal's structure and ground state.", "In a crystal of molecules, the gap in r²SCAN+rVV10 was typically 35 to 45% narrower than by G₀W₀ in our tests."], "caution": "Some of these results are doubtful; see the notes after them.", "structure": {"cell": {"a": 5.107, "b": 11.815, "c": 6.997, "beta": 130.69}, "sites": [["C", "4e", 0.1095, 0.1802, 0.4605], ["C", "4e", 0.2659, 0.1018, 0.6862], ["H", "4e", 0.1603, 0.2309, 0.0145], ["H", "4e", 0.3031, 0.5132, 0.5477], ["H", "4e", 0.3041, 0.5784, 0.7746], ["O", "4e", 0.1022, 0.0824, 0.7568], ["N", "4e", 0.4208, 0.5639, 0.7025], ["F", "4e", 0.2376, 0.6644, 0.2136], ["F", "4e", 0.2439, 0.1552, 0.3486]], "relaxed_in": "r²SCAN+rVV10", "starting_structure": "a measured one from the Crystallography Open Database"}, "values": {"gap_slope_with_pressure_meV_per_GPa": -27.4, "gap_slope_with_log_volume_eV": 0.48, "least_direct_gap_slope_with_log_volume_eV": 0.1, "hydrostatic_bulk_modulus_GPa": 17.7}, "ground_state": {"method": "r²SCAN+rVV10", "program": "dft", "energy_above_hull_meV_per_atom": 193, "band_gap_eV": 4.85, "magnetic_order": "none"}, "notes_on_the_results": {"notes": ["With 2% less and more volume (steps of 0.02 in ln V), and the shape and atoms relaxed, the pressure changes by +0.38 and −0.33 GPa, which is a bulk modulus of 17.7 GPa. Each 1% of volume changes a by 0.16%, b by 0.50% and c by 0.17%, and the angles too.", "The r²SCAN+rVV10 gap changes by −11 meV when squeezed and by +8 meV when stretched, so dE/d ln V is 0.48 eV and dE/dP is −27.4 meV per GPa.", "The least direct gap changes by −3 meV when squeezed and by +1 meV when stretched, so its dE/d ln V is 0.10 eV and its dE/dP is −5.7 meV per GPa. The two sides differ, so that slope is rough.", "A slope of under 1 eV in the volume is within the method's error, so even its sign is unsure.", "The remaining notes are on the crystal's structure and ground state.", "Its volume ends 12% smaller and its cell's b ends 8% shorter than in the measured structure from which it began. The calculation leaves out thermal and zero-point expansion."]}, "run_times": {"this_property": ["r²SCAN+rVV10 relaxation in a fixed cell, 9 runs (36 atoms, 112 k-points): from 16 s (2 steps) to 57 s (8 steps) on 16 vCPUs, summing to 5.2 min.", "r²SCAN+rVV10 single point with band energies, 3 runs (36 atoms, 30 k-points, bands at 45 k-points): 17 to 22 s each on 16 vCPUs (Intel Xeon), summing to 57 s.", "Together these used 98 vCPU-minutes."]}}